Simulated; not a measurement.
{"series": "added O, on bare Ge(100), with buckled dimers (p(2×2))", "what_changes": "the coverage", "about": "These values are gathered from the members' own records, and the series may have further members that aren't given here. A pair of members is compared in the methods that have both. The methods disagree on it if two put it in opposite orders, each by more than any stated margin, and it's otherwise too close to tell if one is within that margin. Signs are counted likewise. A percentage is null where the mean size is within the margin. Agreement between methods doesn't show that they're right.", "quantities": [{"quantity": "the mean energy of 1/2 O₂(g) → O(surface), in eV", "methods_and_checks": ["r²SCAN+rVV10, on the lowest structures that a search on learned potentials and DFT's relaxations found. A mean or a change counts from the starting surface. RPBE, rev-vdW-DF2 and HSE06 are single points on the r²SCAN+rVV10 structures and lattice, and of those only rev-vdW-DF2 has dispersion. The cell keeps the untreated lattice, so a modified layer can be strained. Energies have no zero-point, thermal or spin–orbit terms, and none is a barrier. Against measurements, r²SCAN+rVV10 overbound atoms on metals by a mean 12% of their bonds (28% for halogens), where RPBE erred by 5%, and its shifts of levels were off by 38%. Both missed our marks. No binding energy was checked on a semiconductor."], "members": [{"member": "0.8 per nm², or 1/8 for each (1×1) cell of the unreconstructed face", "note": "Back bonds broken in the cell: 1. Added atoms that lie beneath a neighbour: 0.", "r²SCAN+rVV10": -2.5, "RPBE": -2.07, "rev-vdW-DF2": -2.45, "HSE06": -2.27}, {"member": "1.6 per nm², or 1/4 for each (1×1) cell of the unreconstructed face", "note": "Back bonds broken in the cell: 2. Added atoms that lie beneath a neighbour: 1.", "r²SCAN+rVV10": -2.58, "RPBE": -2.02, "rev-vdW-DF2": -2.44, "HSE06": -2.36}, {"member": "3.1 per nm², or 1/2 for each (1×1) cell of the unreconstructed face", "note": "Back bonds broken in the cell: 5. Added atoms that lie beneath a neighbour: 2. Atoms other than H, N, O, S and halogens that lie over 1.2 Å from the starting places that they best match: 1 Ge (up to 1.8 Å; 1 lifted by over 1.5 Å, and at most 1.7).", "r²SCAN+rVV10": -2.64, "RPBE": -2.24, "rev-vdW-DF2": -2.62, "HSE06": -2.44}, {"member": "6.3 per nm², or 1 for each (1×1) cell of the unreconstructed face", "note": "Back bonds broken in the cell: 8. Added atoms that lie beneath a neighbour: 4. Atoms other than H, N, O, S and halogens that lie over 1.2 Å from the starting places that they best match: 2 Ge (up to 5.7 Å; 2 lifted by over 1.5 Å, and at most 3.1).", "r²SCAN+rVV10": -2.76, "RPBE": -2.37, "rev-vdW-DF2": -2.66, "HSE06": -2.6}, {"member": "9.4 per nm², or 3/2 for each (1×1) cell of the unreconstructed face", "note": "Back bonds broken in the cell: 13. Added atoms that lie beneath a neighbour: 7. Atoms other than H, N, O, S and halogens that lie over 1.2 Å from the starting places that they best match: 4 Ge (up to 4.6 Å; 2 lifted by over 1.5 Å, and at most 3.2). New bonds among the surface's own atoms: 1 Ge–Ge.", "r²SCAN+rVV10": -2.81, "RPBE": -2.37, "rev-vdW-DF2": -2.7, "HSE06": -2.63}, {"member": "12.5 per nm², or 2 for each (1×1) cell of the unreconstructed face", "note": "Back bonds broken in the cell: 18. Added atoms that lie beneath a neighbour: 10. Atoms other than H, N, O, S and halogens that lie over 1.2 Å from the starting places that they best match: 6 Ge (up to 4.9 Å; 2 lifted by over 1.5 Å, and at most 3.7). New bonds among the surface's own atoms: 2 Ge–Ge.", "r²SCAN+rVV10": -2.79, "RPBE": -2.32, "rev-vdW-DF2": -2.64, "HSE06": -2.63}, {"member": "18.8 per nm², or 3 for each (1×1) cell of the unreconstructed face", "note": "Back bonds broken in the cell: 24. Added atoms that lie beneath a neighbour: 12. Atoms other than H, N, O, S and halogens that lie over 1.2 Å from the starting places that they best match: 8 Ge (up to 4.6 Å; 4 lifted by over 1.5 Å, and at most 4.0). With so many moved, another matching of the atoms could give far fewer broken and new bonds. New bonds among the surface's own atoms: 2 Ge–Ge.", "r²SCAN+rVV10": -2.74, "RPBE": -2.25, "rev-vdW-DF2": -2.57, "HSE06": -2.58}], "agreement": {"margin": 0.03, "all methods": {"on_each_member's_sign": {"agree": 7, "disagree": 0}, "on_each_pair's_order": {"agree": 14, "disagree": 2, "too_close_to_tell": 5}}, "RPBE against r²SCAN+rVV10": {"on_each_member's_sign": {"agree": 7, "disagree": 0}, "on_each_pair's_order": {"agree": 15, "disagree": 1, "too_close_to_tell": 5}, "mean_difference": 0.454, "mean_absolute_difference_as_percent_of_the_mean_size": 16.9, "mean_absolute_difference_in_changes_between_members_as_percent_of_their_mean_size": 49.7}, "rev-vdW-DF2 against r²SCAN+rVV10": {"on_each_member's_sign": {"agree": 7, "disagree": 0}, "on_each_pair's_order": {"agree": 15, "disagree": 1, "too_close_to_tell": 5}, "mean_difference": 0.106, "mean_absolute_difference_as_percent_of_the_mean_size": 3.9, "mean_absolute_difference_in_changes_between_members_as_percent_of_their_mean_size": 46.9}, "HSE06 against r²SCAN+rVV10": {"on_each_member's_sign": {"agree": 7, "disagree": 0}, "on_each_pair's_order": {"agree": 17, "disagree": 0, "too_close_to_tell": 4}, "mean_difference": 0.187, "mean_absolute_difference_as_percent_of_the_mean_size": 7.0, "mean_absolute_difference_in_changes_between_members_as_percent_of_their_mean_size": 25.2}}}, {"quantity": "the rise of the vacuum level over the slab's inside, in eV", "methods_and_checks": ["r²SCAN+rVV10, on the lowest structures that a search on learned potentials and DFT's relaxations found. A mean or a change counts from the starting surface. RPBE, rev-vdW-DF2 and HSE06 are single points on the r²SCAN+rVV10 structures and lattice, and of those only rev-vdW-DF2 has dispersion. The cell keeps the untreated lattice, so a modified layer can be strained. Energies have no zero-point, thermal or spin–orbit terms, and none is a barrier. Against measurements, r²SCAN+rVV10 overbound atoms on metals by a mean 12% of their bonds (28% for halogens), where RPBE erred by 5%, and its shifts of levels were off by 38%. Both missed our marks. No binding energy was checked on a semiconductor. A rebuilt layer's shift of levels depends on the structure that its search ended in, which all the methods share. In 76 such layers a second search moved it by a mean 22% (0.24 eV) in r²SCAN+rVV10, and by up to 2 eV, with a change of sign. It moved 78 plain overlayers' shifts by a mean 4%, and seven of those by 0.05 to 0.5 eV."], "members": [{"member": "0.8 per nm², or 1/8 for each (1×1) cell of the unreconstructed face", "r²SCAN+rVV10": 0.05, "RPBE": 0.05, "rev-vdW-DF2": 0.05, "HSE06": 0.06}, {"member": "1.6 per nm², or 1/4 for each (1×1) cell of the unreconstructed face", "r²SCAN+rVV10": 0.22, "RPBE": 0.21, "rev-vdW-DF2": 0.21, "HSE06": 0.24}, {"member": "3.1 per nm², or 1/2 for each (1×1) cell of the unreconstructed face", "r²SCAN+rVV10": 0.09, "RPBE": 0.07, "rev-vdW-DF2": 0.06, "HSE06": 0.11}, {"member": "6.3 per nm², or 1 for each (1×1) cell of the unreconstructed face", "r²SCAN+rVV10": 0.44, "RPBE": 0.44, "rev-vdW-DF2": 0.46, "HSE06": 0.5}, {"member": "9.4 per nm², or 3/2 for each (1×1) cell of the unreconstructed face", "r²SCAN+rVV10": 0.65, "RPBE": 0.62, "rev-vdW-DF2": 0.64, "HSE06": 0.74}, {"member": "12.5 per nm², or 2 for each (1×1) cell of the unreconstructed face", "r²SCAN+rVV10": 0.16, "RPBE": 0.16, "rev-vdW-DF2": 0.16, "HSE06": 0.23}, {"member": "18.8 per nm², or 3 for each (1×1) cell of the unreconstructed face", "r²SCAN+rVV10": 1.01, "RPBE": 0.98, "rev-vdW-DF2": 1.07, "HSE06": 1.15}], "agreement": {"margin": 0.03, "all methods": {"on_each_member's_sign": {"agree": 7, "disagree": 0}, "on_each_pair's_order": {"agree": 19, "disagree": 0, "too_close_to_tell": 2}}, "RPBE against r²SCAN+rVV10": {"on_each_member's_sign": {"agree": 7, "disagree": 0}, "on_each_pair's_order": {"agree": 20, "disagree": 0, "too_close_to_tell": 1}, "mean_difference": -0.0129, "mean_absolute_difference_as_percent_of_the_mean_size": 3.4, "mean_absolute_difference_in_changes_between_members_as_percent_of_their_mean_size": 4.0}, "rev-vdW-DF2 against r²SCAN+rVV10": {"on_each_member's_sign": {"agree": 7, "disagree": 0}, "on_each_pair's_order": {"agree": 20, "disagree": 0, "too_close_to_tell": 1}, "mean_difference": 0.00429, "mean_absolute_difference_as_percent_of_the_mean_size": 5.0, "mean_absolute_difference_in_changes_between_members_as_percent_of_their_mean_size": 7.9}, "HSE06 against r²SCAN+rVV10": {"on_each_member's_sign": {"agree": 7, "disagree": 0}, "on_each_pair's_order": {"agree": 20, "disagree": 0, "too_close_to_tell": 1}, "mean_difference": 0.0586, "mean_absolute_difference_as_percent_of_the_mean_size": 15.6, "mean_absolute_difference_in_changes_between_members_as_percent_of_their_mean_size": 13.6}}}, {"quantity": "the energy to take off Ge(g), in eV", "methods_and_checks": ["r²SCAN+rVV10. Each value is one local removal from the lowest structure that a search found, with ligands from within 5 Å. What stays behind was only relaxed, so a value is an upper bound, and can jump by several eV between members with the atom that was within reach and how well its hole heals. All the methods share those structures, so their agreement doesn't make such a jump a trend in etching. None has been checked against a measurement. RPBE, rev-vdW-DF2 and HSE06 are single points on the r²SCAN+rVV10 structures and lattice, and of those only rev-vdW-DF2 has dispersion. The cell keeps the untreated lattice, so a modified layer can be strained. Energies have no zero-point, thermal or spin–orbit terms, and none is a barrier."], "members": [{"member": "0.8 per nm², or 1/8 for each (1×1) cell of the unreconstructed face", "note": "Bonds cut: 2 Ge–Ge and 1 Ge–O.", "r²SCAN+rVV10": 4.31, "RPBE": 3.38, "rev-vdW-DF2": 3.87, "HSE06": 4.01}, {"member": "1.6 per nm², or 1/4 for each (1×1) cell of the unreconstructed face", "note": "Bonds cut: 2 Ge–Ge and 2 Ge–O.", "r²SCAN+rVV10": 5.21, "RPBE": 4.16, "rev-vdW-DF2": 4.64, "HSE06": 4.97}, {"member": "3.1 per nm², or 1/2 for each (1×1) cell of the unreconstructed face", "note": "Bonds cut: 2 Ge–Ge and 1 Ge–O.", "r²SCAN+rVV10": 4.39, "RPBE": 3.4, "rev-vdW-DF2": 3.92, "HSE06": 4.1}, {"member": "6.3 per nm², or 1 for each (1×1) cell of the unreconstructed face", "note": "Bonds cut: 2 Ge–Ge and 2 Ge–O.", "r²SCAN+rVV10": 5.01, "RPBE": 4.2, "rev-vdW-DF2": 4.64, "HSE06": 4.74}, {"member": "9.4 per nm², or 3/2 for each (1×1) cell of the unreconstructed face", "note": "Bonds cut: 2 Ge–O.", "r²SCAN+rVV10": 4.92, "RPBE": 3.94, "rev-vdW-DF2": 4.49, "HSE06": 4.6}, {"member": "12.5 per nm², or 2 for each (1×1) cell of the unreconstructed face", "note": "Bonds cut: 2 Ge–O.", "r²SCAN+rVV10": 5.34, "RPBE": 4.77, "rev-vdW-DF2": 5.35, "HSE06": 5.08}, {"member": "18.8 per nm², or 3 for each (1×1) cell of the unreconstructed face", "note": "Bonds cut: 1 Ge–Ge and 3 Ge–O.", "r²SCAN+rVV10": 4.19, "RPBE": 3.92, "rev-vdW-DF2": 4.29, "HSE06": 3.99}], "agreement": {"margin": 0.03, "all methods": {"on_each_member's_sign": {"agree": 7, "disagree": 0}, "on_each_pair's_order": {"agree": 16, "disagree": 3, "too_close_to_tell": 2}}, "RPBE against r²SCAN+rVV10": {"on_each_member's_sign": {"agree": 7, "disagree": 0}, "on_each_pair's_order": {"agree": 16, "disagree": 3, "too_close_to_tell": 2}, "mean_difference": -0.8, "mean_absolute_difference_as_percent_of_the_mean_size": 16.8, "mean_absolute_difference_in_changes_between_members_as_percent_of_their_mean_size": 57.1}, "rev-vdW-DF2 against r²SCAN+rVV10": {"on_each_member's_sign": {"agree": 7, "disagree": 0}, "on_each_pair's_order": {"agree": 18, "disagree": 2, "too_close_to_tell": 1}, "mean_difference": -0.31, "mean_absolute_difference_as_percent_of_the_mean_size": 7.2, "mean_absolute_difference_in_changes_between_members_as_percent_of_their_mean_size": 51.8}, "HSE06 against r²SCAN+rVV10": {"on_each_member's_sign": {"agree": 7, "disagree": 0}, "on_each_pair's_order": {"agree": 20, "disagree": 0, "too_close_to_tell": 1}, "mean_difference": -0.269, "mean_absolute_difference_as_percent_of_the_mean_size": 5.6, "mean_absolute_difference_in_changes_between_members_as_percent_of_their_mean_size": 8.7}}}, {"quantity": "the energy to take off GeO(g), in eV", "methods_and_checks": ["r²SCAN+rVV10. Each value is one local removal from the lowest structure that a search found, with ligands from within 5 Å. What stays behind was only relaxed, so a value is an upper bound, and can jump by several eV between members with the atom that was within reach and how well its hole heals. All the methods share those structures, so their agreement doesn't make such a jump a trend in etching. None has been checked against a measurement. RPBE, rev-vdW-DF2 and HSE06 are single points on the r²SCAN+rVV10 structures and lattice, and of those only rev-vdW-DF2 has dispersion. The cell keeps the untreated lattice, so a modified layer can be strained. Energies have no zero-point, thermal or spin–orbit terms, and none is a barrier."], "members": [{"member": "0.8 per nm², or 1/8 for each (1×1) cell of the unreconstructed face", "note": "Bonds cut: 2 Ge–Ge and 1 Ge–O. It had 1 of its 1 ligand already.", "r²SCAN+rVV10": 3.58, "RPBE": 2.11, "rev-vdW-DF2": 2.75, "HSE06": 3.31}, {"member": "1.6 per nm², or 1/4 for each (1×1) cell of the unreconstructed face", "note": "Bonds cut: 3 Ge–Ge and 3 Ge–O. It had none of its 1 ligand, and took 1 from other atoms. With the rest in its lowest known form it would be 2.88 eV in r²SCAN+rVV10.", "r²SCAN+rVV10": 3.66, "RPBE": 2.15, "rev-vdW-DF2": 2.79, "HSE06": 3.44}, {"member": "3.1 per nm², or 1/2 for each (1×1) cell of the unreconstructed face", "note": "Bonds cut: 3 Ge–O. It had 1 of its 1 ligand already.", "r²SCAN+rVV10": 2.72, "RPBE": 1.7, "rev-vdW-DF2": 2.32, "HSE06": 2.44}, {"member": "6.3 per nm², or 1 for each (1×1) cell of the unreconstructed face", "note": "Bonds cut: 2 Ge–Ge and 1 Ge–O. It had 1 of its 1 ligand already.", "r²SCAN+rVV10": 3.2, "RPBE": 1.93, "rev-vdW-DF2": 2.53, "HSE06": 2.78}, {"member": "9.4 per nm², or 3/2 for each (1×1) cell of the unreconstructed face", "note": "Bonds cut: 2 Ge–O. It had 1 of its 1 ligand already.", "r²SCAN+rVV10": 3.4, "RPBE": 2.39, "rev-vdW-DF2": 2.94, "HSE06": 3.12}, {"member": "12.5 per nm², or 2 for each (1×1) cell of the unreconstructed face", "note": "Bonds cut: 2 Ge–O. It had 1 of its 1 ligand already.", "r²SCAN+rVV10": 2.81, "RPBE": 1.73, "rev-vdW-DF2": 2.37, "HSE06": 2.49}, {"member": "18.8 per nm², or 3 for each (1×1) cell of the unreconstructed face", "note": "Bonds cut: 1 Ge–Ge and 3 Ge–O. It had 1 of its 1 ligand already.", "r²SCAN+rVV10": 3.61, "RPBE": 2.67, "rev-vdW-DF2": 3.12, "HSE06": 3.47}], "agreement": {"margin": 0.03, "all methods": {"on_each_member's_sign": {"agree": 7, "disagree": 0}, "on_each_pair's_order": {"agree": 16, "disagree": 3, "too_close_to_tell": 2}}, "RPBE against r²SCAN+rVV10": {"on_each_member's_sign": {"agree": 7, "disagree": 0}, "on_each_pair's_order": {"agree": 16, "disagree": 3, "too_close_to_tell": 2}, "mean_difference": -1.19, "mean_absolute_difference_as_percent_of_the_mean_size": 36.1, "mean_absolute_difference_in_changes_between_members_as_percent_of_their_mean_size": 60.0}, "rev-vdW-DF2 against r²SCAN+rVV10": {"on_each_member's_sign": {"agree": 7, "disagree": 0}, "on_each_pair's_order": {"agree": 17, "disagree": 3, "too_close_to_tell": 1}, "mean_difference": -0.594, "mean_absolute_difference_as_percent_of_the_mean_size": 18.1, "mean_absolute_difference_in_changes_between_members_as_percent_of_their_mean_size": 50.0}, "HSE06 against r²SCAN+rVV10": {"on_each_member's_sign": {"agree": 7, "disagree": 0}, "on_each_pair's_order": {"agree": 19, "disagree": 0, "too_close_to_tell": 2}, "mean_difference": -0.276, "mean_absolute_difference_as_percent_of_the_mean_size": 8.4, "mean_absolute_difference_in_changes_between_members_as_percent_of_their_mean_size": 21.9}}}]}